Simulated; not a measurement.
{"material": "bilayer (IO)₂SO₄", "family": "bilayers of layered halides, oxides and other crystals", "design": {"layer": "(IO)2SO4"}, "joint": "bilayer (IO)₂SO₄", "method": "Two layers in vacuum, at 0 K, with their atoms and lattice relaxed in r²SCAN+rVV10 (PAW, 500 eV, and 700 eV for the lattice). They are also pressed up to 1.2 Å closer and relaxed again, and the lower minimum is kept. Stiffnesses are those between the layers' centres of mass, with each plane of atoms free to move as a whole, and that for shear is the mean of two directions. The parted layers keep the joint's lattice. Where a crystal has two unlike gaps that alternate, only one is calculated. Band gaps are found on a k-mesh, where any spin–orbit shift is r²SCAN's, and any shift to HSE06 is interpolated from a mesh that may be coarser. Energies and forces have no spin–orbit coupling or dipole correction. No other stacking, magnetic order or charge-density wave is sought.", "check_against_measurements": {"summary": "The gap was compared with those of 43 bulk crystals (Crystallography Open Database), 36 of them with halogens outermost. On the 40 that gave a value it was 0.02 Å too wide on average, and 0.11 Å off in a change between two of them, against 1.0 Å for predicting none. Only three had gaps under 2 Å, which came out about 0.16 Å too narrow, and without them the error is 0.09 Å against 0.46. All but one had at most 8 atoms in a layer's cell, as only half of the list does. The comparison leaves out hydroxides, which are unchecked, and five layers with pnictogens outermost that had been compared earlier, one of which was 1.1 Å wider than its bulk crystal. The stiffnesses were compared with 13 crystals' each, nearly all from a bulk crystal's elastic constants or vibrations, which needn't be a bilayer's. A change in the shear stiffness was off by a factor of 2.3, against 2.7 for predicting none, and one in the normal stiffness by a factor of 2.6, which is no better than predicting none. Without that same pnictogen the factors are 1.5 and 1.9. The work of separation is unchecked.", "properties": {"gap between the layers": {"bar": "met", "least_change_taken_as_resolved": "0.35 Å"}}, "failed": {"normal stiffness": "an error in a change of 0.96 in the logarithm, against a bar of 0.25 and 0.88 for predicting no change"}}, "start": "The layers began as they lie in a library's structure of the crystal, in space group 15, which a learned potential had relaxed. Their gap began at 2.36 Å. Once relaxed, they were pressed 1.2 Å closer and relaxed again, which led to the same energy, within 0.002 J/m².", "spins": "The calculation has no spin polarisation.", "k_mesh": [12, 7], "values": {"normal_stiffness_GPa_per_nm": 86.4, "breathing_mode_per_cm": 52.3, "breathing_mode_share_of_rigid_motion": 1.0, "shear_stiffness_GPa_per_nm": 21.1, "shear_modes_per_cm": [22.6, 28.4], "gap_between_outermost_nuclei_angstrom": 2.209, "nearest_atoms": "O–O", "nearest_distance_angstrom": 2.89, "work_of_separation_J_per_m2": 0.265, "rigid_pull_angstrom_and_J_per_m2": [[-0.36, 0.0917], [-0.18, 0.0181], [0.0, 0.0], [0.18, 0.0113], [0.36, 0.0363], [0.54, 0.0658], [0.72, 0.095], [0.9, 0.1215], [1.08, 0.1445]], "one_layer_as_it_lies_in_the_joint": {"method": "HSE06 plus r²SCAN's spin–orbit shift", "band_gap_eV": 3.22}, "bilayer": {"method": "HSE06 plus r²SCAN's spin–orbit shift", "band_gap_eV": 3.15}}, "structure_before_relaxing": {"lattice_angstrom": [[4.7908, 0.0, 0.0], [-2.3954, 7.743, 0.0], [0.0, 0.0, 21.6]], "symbols": ["S", "O", "O", "O", "O", "I", "I", "O", "O", "S", "O", "O", "O", "O", "I", "I", "O", "O"], "positions_angstrom": [[-0.873, 4.29, 8.7], [-0.016, 5.112, 7.782], [-0.016, 3.467, 9.618], [3.076, 5.169, 9.565], [3.076, 3.41, 7.834], [1.459, 6.819, 8.691], [1.459, 1.76, 8.709], [0.167, 0.485, 9.563], [2.562, 0.351, 7.837], [0.873, 7.149, 12.9], [4.11, 0.286, 13.766], [1.715, 6.27, 12.035], [0.016, 6.327, 13.818], [2.411, 0.229, 11.982], [0.937, 1.936, 12.891], [3.332, 4.62, 12.909], [-0.167, 3.345, 13.763], [2.229, 3.211, 12.037]], "layer": [0, 0, 0, 0, 0, 0, 0, 0, 0, 1, 1, 1, 1, 1, 1, 1, 1, 1]}, "structure": {"lattice_angstrom": [[4.6693, -0.0078, 0.0], [-2.3471, 7.6019, 0.0], [0.0, 0.0, 21.6]], "symbols": ["S", "O", "O", "O", "O", "I", "I", "O", "O", "S", "O", "O", "O", "O", "I", "I", "O", "O"], "positions_angstrom": [[-0.9, 4.191, 8.755], [-0.032, 4.986, 7.845], [-0.071, 3.381, 9.696], [2.937, 5.065, 9.61], [2.94, 3.317, 7.889], [1.364, 6.653, 8.758], [1.377, 1.735, 8.786], [0.135, 0.451, 9.65], [2.471, 0.346, 7.9], [0.882, 7.033, 12.845], [4.059, 0.298, 13.711], [1.714, 6.152, 11.99], [0.014, 6.239, 13.755], [2.4, 0.242, 11.904], [0.952, 1.888, 12.814], [3.287, 4.564, 12.842], [-0.142, 3.277, 13.7], [2.194, 3.172, 11.95]], "layer": [0, 0, 0, 0, 0, 0, 0, 0, 0, 1, 1, 1, 1, 1, 1, 1, 1, 1]}, "run_times": ["r²SCAN+rVV10 relaxation of the lattice in the DFT code, 2 runs (18 atoms): 333 to 448 s each on 16 vCPUs (AMD EPYC).", "r²SCAN+rVV10 relaxation, 3 runs (9 to 18 atoms): 22 to 215 s each on 16 vCPUs (AMD EPYC).", "r²SCAN+rVV10 single points, 7 runs (18 atoms): 197 to 504 s each on 16 vCPUs (AMD EPYC, Intel Xeon).", "r²SCAN+rVV10 band edges, 4 runs (9 to 18 atoms): 17 to 25 s each on 16 vCPUs (AMD EPYC, Intel Xeon).", "r²SCAN spin–orbit band edges (9 atoms): 120 s on 16 vCPUs (Intel Xeon).", "HSE06 band edges, 2 runs (9 to 18 atoms): 125 to 333 s each on 16 vCPUs (AMD EPYC, Intel Xeon).", "r²SCAN spin–orbit band edges (18 atoms): 98 s on 60 vCPUs (AMD EPYC)."]}